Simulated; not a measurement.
{"film": "amorphous In–Nb oxide (In:Nb = 5:1)", "defect": "an oxygen vacancy", "series": "Oxygen vacancies in amorphous In–Nb oxide (In:Nb = 5:1), from site to site", "method": "Plane-wave PAW DFT in our DFT code, at the one k-point (¼, ¼, ¼) and at the film's own fixed lattice. r²SCAN found the structures, with the middle of a smooth cutoff at 330 eV in the searches and then at 540 eV. HSE06, DD-PBE0 and HISS are single points at those structures, at 510 eV. DD-PBE0 has 1/ε∞ = 0.242 of exact exchange, by the film's calculated ε∞, and HISS is a double range-separated hybrid. An even number of electrons was relaxed without spin, and then tested for a lower magnetic state in r²SCAN, but in the hybrids' single points only at saddles with a narrow gap, and where Nb has about a fifth or more of r²SCAN's highest filled level. \"HSE06, relaxed\" is no single point, but has each structure converged again in HSE06. At each charge DFT relaxed starting structures about the site, and for a full shell that stayed there a learned potential proposed more. The lowest form at the site was taken, which needn't be the lowest in the cell. Where hops were searched, it then settled, step by step, into any lower minimum that it reaches with its electrons kept, either over less than 0.2 eV or, if that minimum is no hop away, by a way no higher than its lowest hop. Values are for the settled form unless they say otherwise. No search was made for single electrons on one or two Nb ions, which r²SCAN may not hold. A vacancy lies at that O site of the perfect film which is left over when all O are matched to those by the least movement, so it can move while trapped electrons stay on some of the same metals. An ionised one often settles at another site, and its main level then includes that move. Annealing, which wasn't done, would let an ionised one find lower sites and the glass close up further about it, and so raise its levels. Where no other start held two electrons, some moved metals or an O by 1 to 3 Å to make room for them, and how fast such a form arises is unknown. A formation energy has the Fermi level at the conduction edge, counts O from ½O₂ and H from ½H₂ at rest, and has Kumagai and Oba's correction for a charge's images. A level (q/q′) is the Fermi level at which those charges tie. Levels are counted from the same method's conduction edge in the perfect cell, with its atoms at rest, so a negative one is in the gap and a positive one in the band. That edge is at Γ, from a 2×2×2 mesh. Electrons that spread over more than a quarter of the atoms are the band's, and give no value. Atoms' shares and charges, lengths and harmonic wavenumbers are r²SCAN's. A free energy adds the ideal gas and three modes for each atom that comes or goes, and no other change in the film's vibrations or edges. To see whether the glass itself had relaxed, each full shell's form was undone, with any missing O put back in the best of up to 25 holes. A form one hop away wasn't, and may include such a gain. It's the end of one of the lowest few hops, and others may end lower. A metal counts as bonded to O and to H within 2.65 and 2.45 Å for In and 2.65 and 2.35 Å for Nb. A bond to O is broken or made if it passes that by 0.15 Å on both sides. Coordinates are in Å from the O, the vacant site, the H or the middle of two H.", "film's_making": "The film is modelled by 6 cubic and periodic cells of 160 atoms, with no surface and no hydrogen of their own. They're fully oxidised (In at +3, Nb at +5), so no cation dopes them, and they have no carriers. A learned potential cooled each from a melt, at 30 K/ps from 1,900 to 700 K, at no pressure. Its cations began mixed at random, and cells so small can't show whether they would separate. r²SCAN relaxed the cells to zero pressure, though a cube keeps a shear stress, mostly of 1 to 2 GPa, and aged them: it put a vacancy (neutral, and +2) or a proton at each O, or a hydride beside each metal atom, relaxed, undid that and relaxed again, and kept forms that were over 0.04 eV lower with no O–O or metal–metal bond. A wider search can still find lower ones. A sputtered or ALD film isn't made so, and its structure may differ.", "known_errors": "A random sample of defects was repeated, across some tens of amorphous oxides of In or Sn with various other cations. At the same structures, 34 r²SCAN levels differed in VASP by 0.03 eV, and 70 formation energies by 0.05 (root mean squares; 2 and 4% of the gap). From each method's conduction edge, 136 levels lay on average 0.53 eV higher in r²SCAN than in the RPA with G₀W₀'s edge, and 0.38 higher in HSE06 (20 and 14% of G₀W₀'s gap). DD-PBE0's and HISS's differed from the RPA's by 2 and 4% of it (root mean squares), though their gaps are 19 and 23% wider. None of those was a one-electron level, or that of a hydroxyl's own search. The following tests are of the same methods in amorphous In–Ga–Zn oxides, and not in this film. At 34 sites r²SCAN's search was repeated with twice the effort and another seed. Of their 60 forms, 49 kept their energy within 0.05 eV. Seven came out lower, by up to 0.4 eV (about 30% of r²SCAN's gap), and four higher, by up to 0.75. Forms in five compositions were relaxed again in cells eight times as large, in r²SCAN at the lower cutoff and with no new search. Some bare vacancies then gave their electrons to the band, and fell by 0.4 to 1.5 eV (30% of r²SCAN's gap or more), so the small cell can hold forms that a film wouldn't. They were all three neutral ones whose filled level lay within 0.3 eV of the conduction edge, three of 13 from there to 0.7, and seven of nine at +1 within 0.6, but none of 13 deeper forms. With electrons kept at the defect, 39 levels moved by 0.05 eV (root mean square; 4% of that gap), and 81 formation energies by 0.06, but 20 others, in which more than five atoms move over 0.5 Å, by 0.18 (15%). Where the ionised vacancy barely stays at its site, how far it settles depends on the search. ", "lab_check": "Nothing that this method gives for defects in this film has been checked against measurements. Against six measured amorphous oxides with Sn or Mg, HSE06's gaps were on average 31% too narrow, and HISS's and DD-PBE0's 12 and 15% off (root mean squares). What follows is of the same method in oxides of In, Ga and Zn alone. We found no measured thermodynamic level or formation energy of this defect in an amorphous film, so those and their trends with composition are unchecked. In crystalline ZnO, each method makes the vacancy deep, with no stable +1 charge, as is observed. Its filled level's depth there was 32% (1.0 eV) less than its absorption peak's energy in HSE06, which misses our bar of 0.8 eV, and 9 to 11% less in DD-PBE0 and HISS. With no bar set, 53 neutral vacancies' filled levels in amorphous InGaZnO₄ were compared with the mean optical depths of states in two sorts of transistor, which were put down to vacancies only by comparison with DFT. On average HSE06's were 17 and 31% too shallow, DD-PBE0's 36 and 13% too deep, and HISS's within 15%. HSE06's gap of amorphous InGaZnO₄ is 21% under measured ones, and DD-PBE0's and HISS's are 8 to 9% over.", "cell": {"atoms": "In50 Nb10 O100", "side_Å": 13.0, "film's_density_g/cm³": 6.45}, "site": "cell 3, site 82 (InNb), an O that was chosen at random, apart from its cell's others, but its defect then led to a lower form of the cell, in which it needn't be a typical one", "that_O_in_the_perfect_film": {"its_metals_(and_how_many_O_each_has)": "Nb at 1.79 Å (6 O), In at 2.20 Å (5 O)", "Bader_charge_e": -1.09, "electron's_potential_energy_over_the_mean_at_O_eV": -0.15, "atoms_within_3.5_Å_xyz": "O 0.00 0.00 0.00; Nb 0.71 -1.12 -1.20; In -1.34 -0.19 1.73; O 0.37 0.65 2.60; O -0.27 -2.72 -0.52; O 2.47 0.08 -1.29; O -0.63 -0.78 -2.61; O -2.72 -1.18 0.56; O 2.63 -0.47 1.54; O 2.19 -2.26 -0.23; O -2.06 1.78 1.69"}, "cell's_gap_eV": {"r²SCAN": 1.71, "HSE06": 2.69, "DD-PBE0": 3.32, "HISS": 3.59, "HSE06, relaxed": 2.75}, "calculated_static_permittivity_in_the_correction": 19.2, "charges": [{"charge": "+2", "starting_structures": "26, of which 1 went to another place or bonding", "film's_change": {"furthest_move": "In by 1.06 Å", "move_over_0.5_Å": "4 In and 5 O", "bonds_broken": "2 In–O", "bonds_made": "3 In–O"}, "atoms_within_3.5_Å_xyz": "Nb 1.03 -1.22 -1.43; O -0.11 -2.31 -0.25; O -0.49 -0.58 -2.39; O 0.27 0.58 2.48; O 2.30 0.15 -1.12; O -2.66 -0.85 0.96; O 2.58 -0.58 1.55; In -1.82 0.14 2.60; O -2.02 1.96 1.65; In -2.14 -2.51 -0.04; O 2.38 -2.34 -0.29", "formation_energy_eV": {"r²SCAN": 3.09, "HSE06": 3.08, "DD-PBE0": 3.68, "HISS": 4.01, "HSE06, relaxed": 3.15}, "of_which_the_images'_correction_in_r²SCAN_eV": 0.25, "a_lower_form_one_hop_away": {"hop": "the vacancy moves", "barrier_in_r²SCAN_eV": 0.87, "formation_energy_eV": {"r²SCAN": 2.9, "HSE06": 2.82, "DD-PBE0": 3.43, "HISS": 3.78, "HSE06, relaxed": 2.85}}}, {"charge": "+1", "starting_structures": "11, of which 10 gave electrons to the conduction band", "trapped_electrons": {"of_the_highest_filled_level": "In with 4 O has 28% (and gains 0.32 e), In with 4 O has 4% (and gains 0.07 e)", "closest_of_those_metals": "In–In at 3.99 Å, against 3.67 in the perfect film"}, "film's_change": {"furthest_move": "In by 1.72 Å", "move_over_0.5_Å": "2 In and 5 O", "bonds_broken": "6 In–O", "bonds_made": "4 In–O"}, "trapped_electrons'_Kohn–Sham_level_eV": {"r²SCAN": -0.21, "HSE06": -0.54, "DD-PBE0": -1.14, "HISS": -0.87, "HSE06, relaxed": -0.83}, "formation_energy_eV": {"r²SCAN": 4.73, "HSE06": 4.7, "DD-PBE0": 5.02, "HISS": 5.66, "HSE06, relaxed": 4.67}, "of_which_the_images'_correction_in_r²SCAN_eV": 0.07}, {"charge": "0", "starting_structures": "55, of which 27 gave electrons to the conduction band, 1 trapped their charge elsewhere in the film and 9 went to another place or bonding", "trapped_electrons": {"of_the_highest_filled_level": "In with 5 O has 26% (and gains 0.67 e), In with 5 O has 12% (and gains 0.28 e)", "closest_of_those_metals": "In–In at 2.83 Å, against 3.51 in the perfect film"}, "film's_change": {"furthest_move": "In by 1.17 Å", "move_over_0.5_Å": "5 In and 12 O", "bonds_broken": "3 In–O", "bonds_made": "7 In–O and 1 Nb–O"}, "atoms_within_3.5_Å_xyz": "Nb 1.02 -1.22 -1.40; O -0.12 -2.35 -0.27; O -0.48 -0.56 -2.39; O 2.29 0.14 -1.07; O 0.38 0.72 2.52; O -2.62 -0.84 1.10; O 2.57 -0.53 1.69; In -1.71 0.21 2.75; In -2.15 -2.45 -0.01; In -0.09 2.75 1.80; O -2.04 1.96 1.71; O 2.36 -2.34 -0.21", "trapped_electrons'_Kohn–Sham_level_eV": {"r²SCAN": -0.19, "HSE06": -0.54, "DD-PBE0": -1.14, "HISS": -0.8}, "formation_energy_eV": {"r²SCAN": 4.09, "HSE06": 3.96, "DD-PBE0": 3.98, "HISS": 4.53}}], "level_(+2/0)_from_the_conduction_edge_eV": {"r²SCAN": 0.5, "HSE06": 0.44, "DD-PBE0": 0.15, "HISS": 0.26}, "stable_charge_at_the_conduction_edge,_before_any_hop": {"r²SCAN": "+2", "HSE06": "+2", "DD-PBE0": "+2", "HISS": "+2"}, "those_methods_agree_on_it": true, "levels_with_every_charge_at_the_chosen_site_eV": {"(+2/+1)": {"r²SCAN": 1.64, "HSE06": 1.62, "DD-PBE0": 1.34, "HISS": 1.66, "HSE06, relaxed": 1.52}, "(+1/0)": {"r²SCAN": -0.63, "HSE06": -0.74, "DD-PBE0": -1.04, "HISS": -1.14}}, "correlation_energy_U_there,_the_second_electron's_level_less_the_first's_eV": {"r²SCAN": -2.28, "HSE06": -2.36, "DD-PBE0": -2.38, "HISS": -2.79}, "notes": ["Adding this defect and undoing it lowered the cell by 0.24 eV in r²SCAN, so the search began again from the lower cell, in which the chosen O may have moved, and all values are counted from that.", "At charge +1, in r²SCAN and HSE06, the highest filled level lies over the conduction edge or within 0.6 eV of it, so in a larger cell the band may take its electrons.", "At charge 0, in r²SCAN, the highest filled level lies over the conduction edge or within 0.3 eV of it, so in a larger cell the band may take its electrons.", "At charge 0, relaxing in HSE06 led to another structure, with a move of 0.9 Å, so that has no value.", "At charge 0, r²SCAN's search found a way under 0.2 eV high on which it gives electrons to the conduction band.", "At charge 0, the first starts gave no form, so further ones moved metals or an O by 1 to 3 Å, and how fast this one arises is unknown.", "At charge 0, a start in which the vacancy went to another site lay 1.3 eV lower in the search."], "note_on_the_runs": "A run of rough relaxations has up to four, with the time of all and the steps of the longest.", "run_times": ["rough r²SCAN relaxations of a search, in our DFT code, 68 runs (159 to 160 atoms): 78 to 1,874 s each on 4 vCPUs (AMD EPYC, AMD EPYC 9755, Intel Xeon).", "relaxations with a learned potential, and not DFT, 3 runs (159 atoms): 7 to 8 s each on one shared H100.", "r²SCAN relaxation and single point, in our DFT code, 5 runs (159 to 160 atoms): 240 to 446 s each on 8 vCPUs (AMD EPYC).", "single points in HSE06, DD-PBE0, HISS, with the search for lower states, in our DFT code, 4 runs (159 to 160 atoms): 42 to 87 s each on one H100.", "HSE06 relaxation and single point, in our DFT code, 4 runs (159 to 160 atoms): 24 to 40 s each on one H100.", "the molecule O₂ in each method, in our DFT code (2 atoms): 290 s on 8 vCPUs (AMD EPYC).", "r²SCAN force constants by finite differences, in our DFT code (160 atoms): 287 s on 8 vCPUs (AMD EPYC).", "single points in r²SCAN, HSE06, DD-PBE0, HISS, with the search for lower states, in our DFT code (160 atoms): 141 s on one H100.", "single points in HSE06, with the search for lower states, in our DFT code (160 atoms): 43 s on one H100."]}